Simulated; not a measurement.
{"formula": "SrCu2GaSe4", "space_group": "I-42m", "property": "orbital make-up of the electronic states", "method": {"name": "r²SCAN, with Löwdin's projections of the states", "program": "our DFT code", "known_error": "In our tests on 61 crystals, our DFT code and VASP agreed within 0.05 eV on a centre and 1 point on a share nine times in ten, but another choice of orbitals often changes a share by 10 to 60% of itself, and typically moves a centre by 0.1 eV, or by 0.3 for an early metal's d and 0.7 for a metal's p."}, "notes": ["Our DFT code projects the states on free atoms' orbitals, made orthogonal by Löwdin's method, and our own script averages over energy, so counts and shares are approximate.", "A shell's centre is the mean energy of the middle 80% of its filled states, over all its element's atoms, and its marks are the means around their 10% and 90% points. Its count includes its share of the bonds, so a formally empty shell has one too.", "Energies are from the Fermi level, and states are counted down to −12 eV, or −17 for Ga 4s, Ga 4p and Se 4p. A shell may have gaps between its marks, so its centre is a mean and needn't be a level. Weight in a distant band can pull a mark far out, and the centre too.", "Densities of states are of both spins, and are converged to about 5%, except beside narrow peaks and in dips. Those at the Fermi level are averaged over about 0.1 eV, so beside a steep edge they take in its tail.", "The rest of the states lies in shells that aren't named, such as most elements' outer s, or in no orbital, as between the atoms. Most metals' empty p shells aren't projected on, so their neighbours' counts and shares take in part of that weight.", "The empty d shell of Sr is projected on for the shares, and not for the counts.", "The d shell of Sr is wide enough to take in part of the neighbours' states, so its weight at the Fermi level can be too high.", "These states are calculated without spin–orbit coupling, which would split Se 4p."], "values": {"filled_shells": {"Cu 3d": {"electrons_per_atom": 9.7, "centre_eV": -2.23, "lower_mark_eV": -3.5, "upper_mark_eV": -1.2}, "Ga 4s": {"electrons_per_atom": 1.0, "centre_eV": -7.74, "lower_mark_eV": -13.8, "upper_mark_eV": -4.3}, "Ga 4p": {"electrons_per_atom": 1.8, "centre_eV": null, "lower_mark_eV": null, "upper_mark_eV": -1.9}, "Se 4p": {"electrons_per_atom": 4.8, "centre_eV": -2.98, "lower_mark_eV": -5.4, "upper_mark_eV": -0.9}}, "states_at_the_fermi_level_per_eV_per_atom": 0.46, "mean_states_per_eV_per_atom_in_ranges_from_the_fermi_level": {"−1.5 to 0 eV": 0.6, "−0.3 to 0 eV": 0.35, "0 to 0.3 eV": 0.34, "0 to 1.5 eV": 0.085}, "shares_at_the_fermi_level_percent": {"Se 4p": 54, "Cu 3d": 36, "Sr 4d": 3, "Ga 4p": 2, "the rest": 6}, "states_at_the_fermi_level_per_eV_per_atom_of_its_element": {"Sr 4d": 0.095, "Cu 3d": 0.66, "Ga 4s": 0.005, "Ga 4p": 0.061, "Se 4p": 0.5}}, "structure": {"cell": {"a": 6.716, "c": 8.078}, "sites": [["Sr", "2a", 0, 0, 0], ["Cu", "4d", 0, 0.5, 0.25], ["Ga", "2b", 0, 0, 0.5], ["Se", "8i", 0.2054, 0.2054, 0.3258]], "relaxed_in": "r²SCAN", "starting_structure": "a calculated one from the Alexandria database"}, "ground_state": {"method": "r²SCAN", "program": "our DFT code", "energy_above_hull_meV_per_atom": 76, "magnetic_order": "none"}, "notes_on_the_results": {"notes": ["Part of Ga 4p lies far down, among the s bands, which pull its lower mark down to −13.1 eV, and can pull its centre too, which comes out at −6.37 eV, so neither is given as a value.", "Within 1.5 eV of the Fermi level the density of states, per eV and atom and averaged over about 0.1 eV, is highest (1.05) at −1.30 eV. Unaveraged, it is under 0.002, as in a gap or a very light band, from about +0.78 to +1.43 eV."]}, "run_times": {"this_property": ["Our DFT code, r²SCAN single point with density of states, 2 runs (8 atoms, 8×8×8 k-mesh, 14×14×14 k-mesh for the density of states): 36 to 57 s each on 16 vCPUs.", "Of these, the runs added for the analysis of the shells (methods run: r²SCAN) used 15 vCPU-minutes.", "Of these, the runs added for the analysis of the Fermi level (methods run: r²SCAN) used 9.6 vCPU-minutes.", "A calculation may also rest on runs that weren't added for it."]}}